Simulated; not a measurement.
{"formula": "Mn2AsO6", "space_group": "P4_2/mnm", "property": "electric field gradients and quadrupole couplings", "method": {"name": "r²SCAN+U (U = 1.7 eV on Mn)", "program": "dft", "known_error": "In our tests on 74 crystals, none a known magnet or with a U, 83 quadrupole couplings lay typically 10% from the measured ones, but small ones can be far off, and in four salts with nearly degenerate d orbitals Fe's Mössbauer splittings were mostly 1.6 to 3 times too large."}, "notes": ["The gradients are for atoms at rest. Vzz is the tensor's principal value of largest size. A coupling is the size of eQVzz/h, for the isotope's tabulated quadrupole moment Q (Stone, IAEA, INDC(NDS)-0833, 2021). A site's number counts its element's sites in the structure's order.", "The gradients are those of the magnetic state, whose order, uneven filling of the orbitals or slight distortion can give a site a gradient or an asymmetry that the structure's symmetry forbids. Where it makes a site's atoms differ, the largest is given. An NQR line leaves out the hyperfine field of that order, which would split it.", "The remaining notes are on the crystal's structure and ground state.", "Another structure of this formula, one from Alexandria in space group P321, lies 9 meV per atom below the crystal.", "r²SCAN+U can choose the wrong magnetic order, or give one to a crystal that really has none."], "caution": "Some of these results are doubtful; see the notes after them.", "values": {"sites": {"Mn": {"Vzz_1e21_V_per_m2": 2.47, "asymmetry": 0.71, "isotope": "55Mn", "quadrupole_coupling_size_MHz": 19.7, "highest_NQR_line_MHz": 5.47}, "As": {"Vzz_1e21_V_per_m2": 5.17, "asymmetry": 0.57, "Vzz_axis": "at right angles to c (towards a neighbouring O)", "isotope": "75As", "quadrupole_coupling_size_MHz": 38.9, "highest_NQR_line_MHz": 20.4}, "O1": {"Vzz_1e21_V_per_m2": -13.1, "asymmetry": 0.68, "isotope": "17O", "quadrupole_coupling_size_MHz": 8.08, "highest_NQR_line_MHz": 2.26}, "O2": {"Vzz_1e21_V_per_m2": -13.5, "asymmetry": 0.47, "isotope": "17O", "quadrupole_coupling_size_MHz": 8.33, "highest_NQR_line_MHz": 2.4}}}, "structure": {"cell": {"a": 4.476, "c": 8.671}, "sites": [["Mn", "4e", 0, 0, 0.3338], ["As", "2a", 0, 0, 0], ["O", "4f", 0.2974, 0.2974, 0], ["O", "8j", 0.3121, 0.3121, 0.3398]], "relaxed_in": "r²SCAN+U (U = 1.7 eV on Mn)", "starting_structure": "a calculated one from the Alexandria database"}, "ground_state": {"method": "r²SCAN+U", "program": "dft", "energy_above_hull_meV_per_atom": 26, "magnetic_order": "ferromagnetic"}, "notes_on_the_results": {"notes": ["By Löwdin's projections, As's p orbital along the axis of Vzz holds 0.66 electrons, and the two across it 0.65 each on average. These counts move charge from anions to cations, so they compare only between sites with like neighbours, and to about 0.03 electron. In our tests an imbalance of under 0.2 electron followed the gradient poorly.", "At Mn, O1 and O2, a coarser mesh of k-points may change the gradient by up to a quarter, or by 0.04 × 10²¹ V/m² where it is small.", "The remaining notes are on the crystal's structure and ground state.", "The electrons with a U may settle in several states, and this is the lowest that a search found in this cell.", "The crystal comes out as a metal with its U, which suits insulators: a U favours moments, and an order of charges or orbitals that would open a gap can be missed."]}, "run_times": {"this_property": ["r²SCAN+U single point with electric field gradients, 2 runs (18 atoms, spin-polarised): 21 s (512 k-points) and 32 s (1,000 k-points) on 16 vCPUs.", "r²SCAN+U single point (18 atoms, 512 k-points, spin-polarised): 19 s on 16 vCPUs (AMD EPYC).", "Together these used 19 vCPU-minutes."]}}